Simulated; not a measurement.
{"formula": "Cr2W3O12", "space_group": "R-3", "property": "electric field gradients and quadrupole couplings", "method": {"name": "r²SCAN+U (U = 1 eV on Cr and 3 eV on W)", "program": "dft", "known_error": "In our tests on 74 crystals, none a known magnet or with a U, 83 quadrupole couplings lay typically 10% from the measured ones, but small ones can be far off, and in four salts with nearly degenerate d orbitals Fe's Mössbauer splittings were mostly 1.6 to 3 times too large."}, "notes": ["The gradients are for atoms at rest. Vzz is the tensor's principal value of largest size. A coupling is the size of eQVzz/h, for the isotope's tabulated quadrupole moment Q (Stone, IAEA, INDC(NDS)-0833, 2021). A site's number counts its element's sites in the structure's order.", "Spin–orbit coupling is left out, which can move the gradients at and beside W. In our tests it moved some heavy elements' by next to nothing, and Bi's in Bi₂Se₃ by over half.", "We haven't compared a gradient at W with measurement, so the known error doesn't cover it.", "The gradients are those of the magnetic state, whose order, uneven filling of the orbitals or slight distortion can give a site a gradient or an asymmetry that the structure's symmetry forbids. Where it makes a site's atoms differ, the largest is given. An NQR line leaves out the hyperfine field of that order, which would split it.", "The remaining notes are on the crystal's structure and ground state.", "In our tests on oxides, the gap in r²SCAN with a U missed measured ones by 0.5 eV on average, and was about as often too wide as too narrow.", "r²SCAN+U can choose the wrong magnetic order, or give one to a crystal that really has none."], "structure": {"cell": {"a": 9.197, "c": 23.714}, "sites": [["Cr", "6c", 0, 0, 0.1409], ["Cr", "6c", 0, 0, 0.3568], ["W", "18f", 0.0008, 0.2812, 0.7495], ["O", "18f", 0.0245, 0.8395, 0.1892], ["O", "18f", -0.0124, 0.1657, 0.0932], ["O", "18f", 0.0565, 0.195, 0.6919], ["O", "18f", 0.0551, 0.1977, 0.4029]], "relaxed_in": "r²SCAN+U (U = 1 eV on Cr and 3 eV on W)", "starting_structure": "a calculated one from the Materials Project"}, "values": {"sites": {"Cr1": {"Vzz_1e21_V_per_m2": -0.056, "asymmetry": 0.0, "isotope": "53Cr", "quadrupole_coupling_size_MHz": 0.202, "highest_NQR_line_MHz": 0.101}, "Cr2": {"Vzz_1e21_V_per_m2": 0.195, "asymmetry": 0.0, "isotope": "53Cr", "quadrupole_coupling_size_MHz": 0.708, "highest_NQR_line_MHz": 0.354}, "W": {"Vzz_1e21_V_per_m2": 6.98, "asymmetry": 0.79}, "O1": {"Vzz_1e21_V_per_m2": 4.31, "asymmetry": 0.23, "Vzz_axis": "towards a neighbouring Cr", "isotope": "17O", "quadrupole_coupling_size_MHz": 2.67, "highest_NQR_line_MHz": 0.792}, "O2": {"Vzz_1e21_V_per_m2": 4.44, "asymmetry": 0.11, "Vzz_axis": "at 16° to its shortest bond (to W)", "isotope": "17O", "quadrupole_coupling_size_MHz": 2.75, "highest_NQR_line_MHz": 0.823}, "O3": {"Vzz_1e21_V_per_m2": 4.18, "asymmetry": 0.12, "Vzz_axis": "at 17° to its shortest bond (to W)", "isotope": "17O", "quadrupole_coupling_size_MHz": 2.59, "highest_NQR_line_MHz": 0.774}, "O4": {"Vzz_1e21_V_per_m2": 4.44, "asymmetry": 0.14, "Vzz_axis": "at 15° to its shortest bond (to W)", "isotope": "17O", "quadrupole_coupling_size_MHz": 2.75, "highest_NQR_line_MHz": 0.821}}}, "ground_state": {"method": "r²SCAN+U", "program": "dft", "energy_above_hull_meV_per_atom": 45, "magnetic_order": "antiferromagnetic"}, "notes_on_the_results": {"notes": ["By Löwdin's projections, O1's p orbital along the axis of Vzz holds 1.55 electrons, and the two across it 1.68 each on average; O2's p orbital along the axis of Vzz holds 1.54 electrons, and the two across it 1.67 each on average; O4's p orbital along the axis of Vzz holds 1.55 electrons, and the two across it 1.68 each on average. These counts move charge from anions to cations, so they compare only between sites with like neighbours, and to about 0.03 electron. In our tests an imbalance of under 0.2 electron followed the gradient poorly."]}, "run_times": {"this_property": ["r²SCAN+U single point with electric field gradients (34 atoms, 4×4×4 k-mesh, spin-polarised): 54 s on 16 vCPUs (Intel Xeon).", "r²SCAN+U single point (34 atoms, 4×4×4 k-mesh, spin-polarised): 1.9 min on 16 vCPUs (Intel Xeon).", "Together these used 46 vCPU-minutes."]}}